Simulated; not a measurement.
{"formula": "Sr2ScWO6", "space_group": "R-3", "property": "band gap and magnetic moments under pressure", "method": {"name": "r²SCAN+U (U = 3 eV on W), from cells of slightly less and more volume with the shape and atoms relaxed, at 0 K", "program": "dft", "known_error": "In our tests of r²SCAN on nine mostly stiff crystals without moments, the gap's dE/d ln V was on average 1.0 eV from the measured one and its dE/dP 7 meV per GPa, though a soft crystal's error per GPa can be many times that, and those tests say nothing of a magnet's slopes."}, "notes": ["The slopes leave out spin–orbit coupling, which can change them.", "The remaining notes are on the crystal's structure and ground state.", "The gap in r²SCAN+U may be too narrow, but a U on Mo or W can also open a gap in a crystal that is really a metal.", "The magnetic orders were compared without spin–orbit coupling, which is strong on W, and can change which is lowest.", "r²SCAN+U can choose the wrong magnetic order, or give one to a crystal that really has none.", "A U can give moments to a compound with one d electron that really has none, as it does the metal SrVO₃, and VO₂, whose ions really pair.", "With a U, an order of the d orbitals can distort a crystal far more than it really does."], "caution": "The crystal's structure or ground state is in some doubt; see the notes after the results.", "structure": {"cell": {"a": 5.735, "c": 13.625}, "sites": [["Sr", "6c", 0, 0, 0.251], ["Sc", "3a", 0, 0, 0], ["W", "3b", 0, 0, 0.5], ["O", "18f", 0.0079, 0.4502, 0.2467]], "relaxed_in": "r²SCAN+U (U = 3 eV on W)", "starting_structure": "a calculated one, made by putting other elements into a structure from the Materials Project or the Crystallography Open Database and relaxing it with the learned potential PET-OMat"}, "values": {"gap_slope_with_pressure_meV_per_GPa": null, "gap_slope_with_log_volume_eV": null, "least_direct_gap_slope_with_log_volume_eV": null, "log_moment_slope_with_log_volume": null, "hydrostatic_bulk_modulus_GPa": null}, "ground_state": {"method": "r²SCAN+U", "program": "dft", "energy_above_hull_meV_per_atom": 0, "band_gap_eV": 0.95, "band_gap_with_spin_orbit_eV": 0.85, "magnetic_order": "antiferromagnetic"}, "notes_on_the_results": {"notes": ["Under pressure the cell's shape doesn't follow smoothly, so the numbers that follow may be far off, and don't count as results. With 2% less and more volume (steps of 0.02 in ln V), and the shape and atoms relaxed, in the same magnetic order, the pressure changes by +3.87 and −2.93 GPa, which is a bulk modulus of 170 GPa. Each 1% of volume changes a by 0.21% and c by 0.59%. The r²SCAN+U gap changes by +9 meV when squeezed and by −25 meV when stretched. Those make no single slope. The squeezed side alone gives a dE/d ln V of −0.47 eV and the stretched side −1.25, and neither counts as a result. The least direct gap changes by −10 meV when squeezed and by −181 meV when stretched. Those make no single slope. The squeezed side alone gives a dE/d ln V of 0.49 eV and the stretched side −9.04, and neither counts as a result. The integral of the spin density's size, which is 0.10 μB per atom, changes by −0.31% when squeezed and by +1.33% when stretched. Those make no single slope, as where the spin state changes. The squeezed side alone gives a d ln m/d ln V of 0.15 and the stretched side 0.67, and neither counts as a result.", "The remaining notes are on the crystal's structure and ground state.", "The crystal's relaxation began in space group I4/m with 10 atoms in the primitive cell, and didn't keep that symmetry.", "The lowest calculated mixture of competing phases rests on the fitted energy of W, with which that metal's compounds are usually off by 0.1 eV for each of its atoms, and seldom by over 0.3. Alloys and other metal-rich compounds of W are left out in r²SCAN+U, and one of them might lower the mixture."]}, "run_times": {"this_property": ["r²SCAN+U relaxation in a fixed cell, 11 runs (20 atoms, 168 k-points, spin-polarised): from 67 s (3 steps) to 2.8 min (7 steps) on 16 vCPUs (AMD EPYC), summing to 25 min.", "r²SCAN+U single point with band energies, 3 runs (20 atoms, 168 k-points, bands at 97 k-points, spin-polarised): 43 to 51 s each on 16 vCPUs (AMD EPYC), summing to 2.3 min.", "Together these used 7.4 vCPU-hours."]}}